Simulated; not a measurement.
{"formula": "Rb2Na3InO4", "space_group": "Pnnm", "property": "spin–orbit splittings at the band edges", "method": {"name": "r²SCAN with spin–orbit coupling", "program": "dft", "known_error": "In our tests on 11 semiconductors with no atom heavier than tellurium, r²SCAN's split-off energies were typically 5% under the measured ones (in Carrier and Wei, arXiv:cond-mat/0403409), while its gaps are usually too narrow, and its spin splittings have had only one test against measurement (Sakano et al., arXiv:1205.3005)."}, "notes": ["The bands, and so the gap, were made self-consistent with spin–orbit coupling, with no atom moved.", "The crystal has an inversion, which with time reversal keeps every level twofold, so no band's spins are split.", "The remaining notes are on the crystal's structure and ground state.", "The gap in r²SCAN is typically 20 to 30% too narrow, by our tests."], "structure": {"cell": {"a": 9.608, "b": 9.785, "c": 7.424}, "sites": [["Rb", "4e", 0, 0, 0.2451], ["Rb", "4g", 0.2668, 0.2575, 0], ["Na", "4g", 0.2642, 0.9175, 0], ["Na", "8h", 0.0183, 0.3532, 0.2493], ["In", "4g", 0.2229, 0.6273, 0], ["O", "4g", 0.0629, 0.7741, 0], ["O", "4g", 0.4169, 0.7248, 0], ["O", "8h", 0.1925, 0.5175, 0.2351]], "relaxed_in": "r²SCAN", "starting_structure": "a calculated one from the Materials Project"}, "values": {"r²SCAN_gap_without_the_coupling_eV": 2.59, "r²SCAN_gap_with_the_coupling_eV": 2.59, "valence_top_at": "Γ", "conduction_bottom_at": "Γ", "valence_spin_splitting_meV": 0, "valence_spin_splitting_coefficient_α_eV_Å": 0, "conduction_spin_splitting_meV": 0, "conduction_spin_splitting_coefficient_α_eV_Å": 0}, "ground_state": {"method": "r²SCAN", "program": "dft", "energy_above_hull_meV_per_atom": 0, "magnetic_order": "none"}, "notes_on_the_results": {"notes": ["Without the coupling, neither edge is a threefold level that lies clear of the other bands, so no split-off energy is given."]}, "run_times": {"this_property": ["r²SCAN+SOC single point with band energies (40 atoms, 3×3×3 k-mesh, with a search for the band edges over many further k-points): 65 s on 16 vCPUs (Intel Xeon)."]}}